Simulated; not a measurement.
{"formula": "Y14ScIn", "space_group": "P4/mmm", "property": "magnetic ground state among collinear orders", "method": {"name": "r²SCAN", "program": "dft", "known_error": "On metals with no moment on V to Ni or in an f shell in our tests, it told rightly whether a magnet has a net moment or is an antiferromagnet in 4 of 7, gave moments to 7 of 18 that have no magnetic order, and made weak magnets' moments several times too large. Its competing phases and elements may have used any of our builds. Put on one zero, their energies agreed within 0.13 meV per atom in nine of ten, but about one magnetic run in fifty ended in another state."}, "notes": ["The moments are spins alone, and a site's is that within a sphere whose radius is about 0.4 of its atom's shortest bond.", "A label such as Y3 counts that element's sites, in the structure's order.", "r²SCAN can give a metal moments that are too large, or that the real one lacks, and can choose the wrong order."], "caution": "Some of these results are doubtful; see the notes after them.", "values": {"magnetic_order": "antiferromagnetic", "kind_of_order_is_decided_in_this_method": true, "net_moment_μB_per_formula_unit": 0.0, "site_moments_μB": {"Y3": [0.31, -0.31]}, "list_of_orders": [{"order": "the ground state's order (spins opposed in all of the Y3–Y3 pairs at 5.03 Å)", "energy_meV_per_magnetic_atom": -143}, {"order": "spins opposed in none of the Y5–Y5 pairs at 3.55 Å, none at 4.84 Å, none of the Y3–Y3 pairs at 5.03 Å and all of the Y5–Y5 pairs at 5.25 Å (0.3 μB on only 77% of the Y and 0.6 μB on Sc)", "energy_meV_per_magnetic_atom": -120}, {"order": "spins opposed in all of the Y5–Y5 pairs at 3.55 Å, none at 4.84 Å and none at 5.25 Å (0.2 to 0.6 μB on only 69% of the Y and 0.1 μB on Sc)", "energy_meV_per_magnetic_atom": -65}, {"order": "parallel spins (0.1 μB on Sc)", "energy_meV_per_magnetic_atom": 0}]}, "structure": {"cell": {"a": 7.125, "c": 10.036}, "sites": [["Y", "1a", 0, 0, 0], ["Y", "1c", 0.5, 0.5, 0], ["Y", "2e", 0, 0.5, 0.5], ["Y", "2f", 0, 0.5, 0], ["Y", "8r", 0.2493, 0.2493, 0.2571], ["Sc", "1b", 0, 0, 0.5], ["In", "1d", 0.5, 0.5, 0.5]], "relaxed_in": "r²SCAN", "starting_structure": "a calculated one from the Alexandria database"}, "ground_state": {"method": "r²SCAN", "program": "dft", "energy_above_hull_meV_per_atom": 77}, "notes_on_the_results": {"notes": ["By their coarse meshes of k-points, the list's energies can be several meV off.", "Spins are opposed in all of the Y3–Y3 pairs at 5.04 Å and in none at 7.12 Å.", "This is the lowest state found from 16 collinear starts. The list's distances and energies, per magnetic atom, are from rougher runs with fewer k-points, on the structure relaxed from parallel spins. With the two compared states relaxed and with the full k-points, this state lies 151 meV per magnetic atom below parallel spins. The list leaves out further states, from −61 up. The atoms that count as magnetic here are 1/7 of the Y."]}}